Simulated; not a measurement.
{"material": "Pt(001) on HfO₂(111) (baddeleyite structure)", "family": "metal films on oxides and halides", "design": {"metal": "Pt(001)", "substrate": "HfO2(111)"}, "interface": "Pt(001) on HfO₂(111) (baddeleyite structure)", "metal_structure": "fcc", "model": "A clean film on a clean face, at 0 K. It is strained to a common cell with at least six of its atoms to a layer, and never to a smaller one or a multiple of that, even where the two lattices match, so it usually meets the face at many different sites. The work of adhesion is the work to part them, or twice the metal's surface energy if that is less. The contact angle follows from it by the Young–Dupré equation.", "method": "r²SCAN+rVV10 with PAW at 450 eV, in the DFT code. The learned potential PET-MAD searched for the face's reconstruction and the film's placing, and DFT relaxed the lowest that it found, with the ceramic's lower half held and the film's outer layers rigid. There is no dipole correction. Each material's crystal and surface energy, and an insulator's band edges, were calculated once beforehand, and aren't among this design's timed runs.", "check_against_measurements": {"summary": "The work of adhesion was compared with published wetting, mostly read at second hand (Harding 1970, Ogino 1973, Li 1992, Gladkikh 2015, and others). Nearly all is of liquid drops, whose works were divided by 0.78, the median ratio of the liquids' measured tensions to the calculated surface energies. On 46 pairs, changes were 0.73 J/m² off, against 0.84 for predicting none, but changes of substrate alone were no better than predicting none, and Fe, Co and Ni on silica came out about 1 J/m² too low. So the least change is supported only for a change of metal. A single contact angle, fitted to all pairs, does better, at 0.60. Pairs that reacted in the laboratory were left out, though some are allowed here, such as Ti on MgO. The angle was not scored, and the height and the barrier are unchecked. Three pairs that were found later, on Y₂O₃ and BaTiO₃, were missed by 0.4 to 0.6 J/m², and leave those figures nearly as they are. Only 16 of the listed crystals were compared, so the rest are unchecked, as are films of Sb, Bi and compounds.", "properties": {"work of adhesion": {"bar": "missed, with an error in a change of 0.73 J/m² where at most 0.45 was allowed, and 73% of signs right where 80% were needed", "least_change_taken_as_resolved": "0.8 J/m²"}}, "failed": {"a work of adhesion's change between two substrates": "an error in a change of 0.68 J/m², against a bar of 0.45 and 0.60 for predicting no change"}}, "known_limit": "The work to part is the strained film's, while the metal's surface energy is the unstrained one. The contact angle, the cap on the work of adhesion and any interface energy therefore mix the two, and may be biased where the strain changes the film's area by over 5%, as it does in this cell. The size of that bias wasn't calculated.", "work_of_adhesion_J_per_m2": 1.34, "work_to_part_J_per_m2": 1.34, "work_to_part_before_sides_relax_J_per_m2": 1.78, "work_to_part_by_PET_MAD_J_per_m2": 0.78, "given_back_as_sides_relax_J_per_m2": {"film": 0.15, "ceramic": 0.29}, "contact_angle_degrees": 118, "metal_surface_energy_J_per_m2": 2.5, "ceramic_surface_energy_mean_of_both_faces_J_per_m2": 1.7, "first_layer_above_highest_ceramic_atom_angstrom": 1.78, "first_layer_to_nearest_ceramic_atom": {"Pt–O": {"least_angstrom": 2.06, "mean_angstrom": 2.5, "film_atoms": 12, "film_atoms_near_the_least": 7, "near_means_within_angstrom": 0.35}, "Pt–Hf": {"least_angstrom": 2.84, "mean_angstrom": 3.06, "film_atoms": 12, "film_atoms_near_the_least": 9, "near_means_within_angstrom": 0.35}}, "in_the_top_angstrom_of_a_cell_of_the_bare_face": "4 O and 1 Hf", "area_angstrom2": 97.4, "film_principal_strains": [0.05, 0.0031], "angle_as_laid_between_film_shortest_in_plane_bond_and_face_shortest_repeat_degrees": 11.4, "k_mesh": [3, 2, 1], "electron_barrier_with_HSE06_edges_eV": 2.59, "ceramic_HSE06_gap_on_its_mesh_eV": 5.71, "barrier_range_over_the_middle_atoms_eV": 1.01, "barrier_definition": "The bulk's HSE06 conduction edge, lined up on the electrostatic potential at the slab's middle atoms, less the slab's r²SCAN+rVV10 Fermi level. The range is the span of those atoms' line-ups. That span is between single sites of a thin, relaxed slab, and isn't the mean's error. In 173 test designs the innermost atoms alone moved the mean by at most about 0.25 eV.", "bulk_HSE06_and_r2SCAN_edges_seconds_on_16_CPUs": 60, "crystals": ["HfO₂ is indexed in P21/c, with a = 5.092 Å, b = 5.184 Å, c = 5.259 Å, β = 99.3°, as DFT relaxed it."], "structure_relaxed_by_PET_MAD": {"cell_angstrom": [[4.165, 6.702, 0.0], [-10.368, 6.702, 0.0], [0.0, 0.0, 26.308]], "elements": ["O", "O", "O", "O", "O", "O", "O", "O", "Hf", "Hf", "Hf", "Hf", "Hf", "Hf", "Hf", "Hf", "O", "O", "O", "O", "O", "O", "O", "O", "O", "O", "O", "O", "O", "O", "O", "O", "Hf", "Hf", "Hf", "Hf", "Hf", "Hf", "Hf", "Hf", "O", "O", "O", "O", "O", "O", "O", "O", "O", "O", "O", "O", "O", "O", "O", "O", "Hf", "Hf", "Hf", "Hf", "Hf", "Hf", "Hf", "Hf", "O", "O", "O", "O", "O", "O", "O", "O", "Pt", "Pt", "Pt", "Pt", "Pt", "Pt", "Pt", "Pt", "Pt", "Pt", "Pt", "Pt", "Pt", "Pt", "Pt", "Pt", "Pt", "Pt", "Pt", "Pt", "Pt", "Pt", "Pt", "Pt", "Pt", "Pt", "Pt", "Pt", "Pt", "Pt", "Pt", "Pt", "Pt", "Pt", "Pt", "Pt", "Pt", "Pt", "Pt", "Pt", "Pt", "Pt", "Pt", "Pt", "Pt", "Pt", "Pt", "Pt"], "positions_angstrom": [[-7.062, 10.242, 5.5], [-3.96, 3.54, 5.5], [-1.061, 2.864, 5.762], [-4.162, 9.566, 5.762], [1.013, 5.406, 5.832], [-6.254, 5.406, 5.832], [-2.454, 6.222, 6.024], [-5.556, 12.924, 6.024], [2.962, 5.24, 6.432], [-4.305, 5.24, 6.432], [-0.739, 4.831, 6.506], [-3.841, 11.533, 6.506], [-6.043, 9.004, 6.684], [-2.942, 2.302, 6.684], [0.366, 1.568, 6.77], [-2.735, 8.27, 6.77], [-4.638, 7.376, 7.08], [2.629, 7.376, 7.08], [-7.951, 8.268, 7.152], [-0.684, 8.268, 7.152], [-5.757, 10.79, 7.614], [-2.656, 4.088, 7.614], [0.294, 3.426, 7.744], [-2.807, 10.128, 7.744], [-0.493, 5.786, 8.302], [-7.76, 5.786, 8.302], [2.439, 5.121, 8.471], [-4.828, 5.121, 8.471], [0.431, 0.906, 8.705], [-2.67, 7.608, 8.705], [-6.028, 8.54, 8.887], [1.239, 8.54, 8.887], [-7.93, 7.572, 9.251], [-0.664, 7.572, 9.251], [-4.538, 7.081, 9.336], [2.729, 7.081, 9.336], [0.58, 4.411, 9.484], [-6.686, 4.411, 9.484], [-6.358, 10.641, 9.602], [-3.269, 3.92, 9.618], [-8.225, 9.654, 9.947], [-0.966, 9.662, 9.958], [-1.27, 3.824, 10.153], [-4.363, 10.582, 10.144], [0.877, 6.337, 10.371], [-6.371, 6.35, 10.333], [-6.496, 12.455, 10.499], [-3.457, 5.714, 10.534], [-4.24, 8.047, 11.134], [-1.176, 1.312, 11.192], [-8.49, 7.451, 11.274], [-1.278, 7.479, 11.29], [-6.341, 10.044, 11.644], [-3.257, 3.25, 11.694], [0.677, 4.046, 11.723], [-2.417, 10.794, 11.758], [-1.243, 3.169, 12.158], [-4.326, 9.852, 12.109], [-8.171, 9.318, 12.119], [-0.936, 9.303, 12.206], [-3.108, 6.645, 12.335], [4.131, 6.622, 12.336], [0.355, 6.102, 12.403], [-6.898, 6.204, 12.351], [-1.51, 5.256, 12.581], [-4.597, 11.974, 12.696], [2.388, 5.801, 12.941], [-4.942, 6.006, 12.956], [0.342, 1.868, 13.06], [-2.857, 8.624, 13.121], [-6.893, 8.044, 13.151], [0.272, 7.924, 13.26], [-7.791, 14.517, 15.228], [-5.772, 17.869, 15.065], [-8.475, 17.196, 15.104], [-11.254, 16.651, 15.109], [-6.528, 20.58, 15.098], [-9.21, 19.947, 15.206], [-11.897, 19.221, 14.92], [-14.799, 19.068, 14.809], [-9.922, 22.908, 14.932], [-12.666, 22.476, 14.879], [-5.074, 15.175, 15.012], [-3.102, 18.456, 14.808], [-6.042, 13.271, 16.932], [-3.954, 16.697, 16.929], [-6.742, 16.157, 17.015], [-9.56, 15.573, 16.991], [-4.664, 19.469, 16.987], [-7.426, 18.964, 16.966], [-10.259, 18.341, 17.019], [-13.056, 17.878, 16.906], [-8.227, 21.749, 16.975], [-11.017, 21.173, 16.886], [-13.724, 20.588, 16.808], [-11.615, 23.929, 16.772], [-7.815, 14.454, 18.845], [-5.732, 17.805, 18.845], [-8.502, 17.246, 18.845], [-11.271, 16.688, 18.845], [-6.419, 20.597, 18.845], [-9.188, 20.039, 18.845], [-11.958, 19.48, 18.845], [-14.727, 18.922, 18.845], [-9.875, 22.831, 18.845], [-12.644, 22.273, 18.845], [-5.046, 15.012, 18.845], [-2.963, 18.363, 18.845], [-6.087, 13.337, 20.808], [-4.004, 16.688, 20.808], [-6.774, 16.129, 20.808], [-9.543, 15.571, 20.808], [-4.691, 19.48, 20.808], [-7.46, 18.922, 20.808], [-10.23, 18.363, 20.808], [-12.999, 17.805, 20.808], [-8.147, 21.714, 20.808], [-10.916, 21.156, 20.808], [-13.686, 20.597, 20.808], [-11.603, 23.948, 20.808]]}, "structure_relaxed_by_DFT": {"cell_angstrom": [[4.165, 6.702, 0.0], [-10.368, 6.702, 0.0], [0.0, 0.0, 26.308]], "elements": ["O", "O", "O", "O", "O", "O", "O", "O", "Hf", "Hf", "Hf", "Hf", "Hf", "Hf", "Hf", "Hf", "O", "O", "O", "O", "O", "O", "O", "O", "O", "O", "O", "O", "O", "O", "O", "O", "Hf", "Hf", "Hf", "Hf", "Hf", "Hf", "Hf", "Hf", "O", "O", "O", "O", "O", "O", "O", "O", "O", "O", "O", "O", "O", "O", "O", "O", "Hf", "Hf", "Hf", "Hf", "Hf", "Hf", "Hf", "Hf", "O", "O", "O", "O", "O", "O", "O", "O", "Pt", "Pt", "Pt", "Pt", "Pt", "Pt", "Pt", "Pt", "Pt", "Pt", "Pt", "Pt", "Pt", "Pt", "Pt", "Pt", "Pt", "Pt", "Pt", "Pt", "Pt", "Pt", "Pt", "Pt", "Pt", "Pt", "Pt", "Pt", "Pt", "Pt", "Pt", "Pt", "Pt", "Pt", "Pt", "Pt", "Pt", "Pt", "Pt", "Pt", "Pt", "Pt", "Pt", "Pt", "Pt", "Pt", "Pt", "Pt"], "positions_angstrom": [[-7.062, 10.242, 5.5], [-3.96, 3.54, 5.5], [-1.061, 2.864, 5.762], [-4.162, 9.566, 5.762], [1.013, 5.406, 5.832], [-6.254, 5.406, 5.832], [-2.454, 6.222, 6.024], [-5.556, 12.924, 6.024], [2.962, 5.24, 6.432], [-4.305, 5.24, 6.432], [-0.739, 4.831, 6.506], [-3.841, 11.533, 6.506], [-6.043, 9.004, 6.684], [-2.942, 2.302, 6.684], [0.366, 1.568, 6.77], [-2.735, 8.27, 6.77], [-4.638, 7.376, 7.08], [2.629, 7.376, 7.08], [-7.951, 8.268, 7.152], [-0.684, 8.268, 7.152], [-5.757, 10.79, 7.614], [-2.656, 4.088, 7.614], [0.294, 3.426, 7.744], [-2.807, 10.128, 7.744], [-0.493, 5.786, 8.302], [-7.76, 5.786, 8.302], [2.439, 5.121, 8.471], [-4.828, 5.121, 8.471], [0.431, 0.906, 8.705], [-2.67, 7.608, 8.705], [-6.028, 8.54, 8.887], [1.239, 8.54, 8.887], [-7.93, 7.572, 9.251], [-0.664, 7.572, 9.251], [-4.538, 7.081, 9.336], [2.729, 7.081, 9.336], [0.58, 4.411, 9.484], [-6.686, 4.411, 9.484], [-6.357, 10.636, 9.601], [-3.266, 3.92, 9.618], [-8.23, 9.65, 9.94], [-0.972, 9.662, 9.952], [-1.266, 3.83, 10.137], [-4.368, 10.598, 10.133], [0.876, 6.342, 10.363], [-6.374, 6.355, 10.325], [-6.51, 12.441, 10.498], [-3.464, 5.712, 10.52], [-4.222, 8.064, 11.1], [-1.162, 1.322, 11.163], [-8.496, 7.432, 11.259], [-1.281, 7.472, 11.278], [-6.338, 10.007, 11.629], [-3.252, 3.242, 11.663], [0.688, 4.045, 11.712], [-2.422, 10.793, 11.748], [-1.248, 3.17, 12.155], [-4.321, 9.849, 12.096], [-8.177, 9.301, 12.1], [-0.923, 9.296, 12.205], [-3.099, 6.641, 12.316], [4.123, 6.621, 12.318], [0.351, 6.085, 12.395], [-6.913, 6.192, 12.334], [-1.522, 5.241, 12.533], [-4.628, 11.964, 12.675], [2.385, 5.834, 12.921], [-4.957, 6.043, 12.882], [0.342, 1.866, 13.025], [-2.866, 8.614, 13.094], [-6.923, 8.026, 13.14], [0.331, 7.932, 13.189], [-7.812, 14.52, 15.15], [-5.797, 17.854, 15.036], [-8.496, 17.192, 14.998], [-11.271, 16.658, 15.05], [-6.53, 20.546, 15.02], [-9.218, 19.942, 15.156], [-11.878, 19.223, 14.878], [-14.778, 19.06, 14.804], [-9.949, 22.916, 14.906], [-12.693, 22.497, 14.843], [-5.087, 15.136, 14.985], [-3.119, 18.445, 14.831], [-6.054, 13.294, 16.868], [-3.972, 16.711, 16.874], [-6.784, 16.157, 16.937], [-9.588, 15.57, 16.901], [-4.694, 19.491, 16.909], [-7.448, 18.954, 16.908], [-10.258, 18.328, 16.944], [-13.066, 17.883, 16.85], [-8.236, 21.744, 16.888], [-11.03, 21.168, 16.813], [-13.711, 20.609, 16.766], [-11.627, 23.951, 16.75], [-7.835, 14.463, 18.728], [-5.752, 17.814, 18.728], [-8.521, 17.255, 18.728], [-11.291, 16.697, 18.728], [-6.438, 20.606, 18.728], [-9.208, 20.048, 18.728], [-11.977, 19.489, 18.728], [-14.746, 18.931, 18.728], [-9.894, 22.84, 18.728], [-12.664, 22.282, 18.728], [-5.065, 15.021, 18.728], [-2.983, 18.372, 18.728], [-6.107, 13.346, 20.691], [-4.024, 16.697, 20.691], [-6.793, 16.138, 20.691], [-9.562, 15.58, 20.691], [-4.71, 19.489, 20.691], [-7.48, 18.931, 20.691], [-10.249, 18.372, 20.691], [-13.018, 17.814, 20.691], [-8.166, 21.723, 20.691], [-10.936, 21.165, 20.691], [-13.705, 20.606, 20.691], [-11.622, 23.957, 20.691]]}, "run_times": ["search of a film's placings with PET-MAD (120 atoms): 144 s on 16 vCPUs (AMD EPYC).", "r²SCAN+rVV10 relaxation of a slab, 5 runs (48 to 120 atoms): 61 to 361 s each on 16 vCPUs (AMD EPYC, Intel Xeon).", "r²SCAN+rVV10 levels of a slab (120 atoms): 116 s on 16 vCPUs (AMD EPYC)."]}